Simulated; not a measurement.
{"formula": "Sc5AlSn3", "space_group": "P6_3/mcm", "property": "plasma frequency and Fermi velocity", "method": {"name": "r²SCAN", "program": "The DFT code and BoltzTraP2 26.3.1", "known_error": "In our tests on 28 metals, its plasma frequencies missed the measured ones by 13% in the median and were mostly too high, most of all in the magnets Fe and FeSn, at 1.7 and 2.6 times the measured."}, "notes": ["BoltzTraP2 interpolated the bands from 5456 irreducible k-points. The sums over the Fermi surface are at 300 K, without spin–orbit coupling. The plasma frequency is Drude's, unscreened. All electrons are taken to have one mean free path λ, which isn't calculated. Correlations that make electrons heavier are left out.", "These are the figures of the magnetic order that is given, and can change much with that order."], "caution": "The crystal's structure or ground state is in some doubt; see the notes after the results.", "values": {"plasma_frequency_eV": 2.57, "rms_fermi_velocity_1e5_m_per_s": 2.52, "resistivity_times_mean_free_path_1e-16_ohm_m2": 19.9, "lowest_plasma_frequency_eV": 2.02, "highest_plasma_frequency_eV": 3.41, "resistivity_times_mean_free_path_along_best_axis_1e-16_ohm_m2": 11.5, "resistivity_times_mean_free_path_along_worst_axis_1e-16_ohm_m2": 31.4}, "structure": {"cell": {"a": 8.675, "c": 6.093}, "sites": [["Sc", "4d", "1/3", "2/3", 0], ["Sc", "6g", 0.2696, 0, 0.25], ["Al", "2b", 0, 0, 0], ["Sn", "6g", 0.6176, 0, 0.25]], "relaxed_in": "r²SCAN", "starting_structure": "a calculated one from the Open Quantum Materials Database"}, "ground_state": {"method": "r²SCAN", "program": "dft", "energy_above_hull_meV_per_atom": 52, "magnetic_order": "antiferromagnetic", "kind_of_order_is_decided_in_this_method": false}, "notes_on_the_results": {"notes": ["The plasma frequency is 2.02 eV in the ab plane and 3.41 along c, with a root mean square of 2.57. On their own k-mesh, these sums have 0.88 states per eV and atom at the Fermi level.", "The resistivity times λ is 31.4 × 10⁻¹⁶ Ω m² in the ab plane and 11.5 along c, with a harmonic mean of 19.9.", "The remaining notes are on the crystal's structure and ground state.", "The magnetic order is undecided, since the lowest states are too close to rank with confidence. DFT often gives a metal weak moments that the real one lacks, so this one's may not be real."]}, "run_times": {"this_property": ["r²SCAN single point with band energies, 24 runs (18 atoms, 288 k-points, spin-polarised): from 55 s (bands at 60 k-points) to 4.0 min (bands at 606 k-points) on 16 vCPUs, summing to 62 min.", "BoltzTraP2, band interpolation and Boltzmann transport, 6 runs (18 atoms, 22 bands): from 3 s (30 irreducible k-points) to 49 s (2,002 irreducible k-points) on 4 vCPUs (AMD EPYC), summing to 78 s.", "BoltzTraP2, band interpolation and Boltzmann transport (18 atoms, 22 bands, 5,456 irreducible k-points): 3.6 min on 32 vCPUs (Intel Xeon).", "Together these used 18 vCPU-hours."]}}